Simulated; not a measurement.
{"formula": "Sc6CoNi2", "space_group": "Immm", "property": "electric field gradients and quadrupole couplings", "method": {"name": "r²SCAN", "program": "our DFT code", "known_error": "In our tests on 74 crystals, none a known magnet or with a U, 83 quadrupole couplings lay typically 10% from the measured ones, but small ones can be far off, and in four salts with nearly degenerate d orbitals Fe's Mössbauer splittings were mostly 1.6 to 3 times too large."}, "notes": ["The gradients are for atoms at rest. Vzz is the tensor's principal value of largest size. A coupling is the size of eQVzz/h, for the isotope's tabulated quadrupole moment Q (Stone, IAEA, INDC(NDS)-0833, 2021). A site's number counts its element's sites in the structure's order.", "The gradients are those of the magnetic state, whose order, uneven filling of the orbitals or slight distortion can give a site a gradient or an asymmetry that the structure's symmetry forbids. Where it makes a site's atoms differ, the largest is given. An NQR line leaves out the hyperfine field of that order, which would split it.", "The remaining notes are on the crystal's structure and ground state.", "r²SCAN puts the magnetic metals Cr, Fe and Co too low in energy beside many of their compounds, so one that has been made can seem unstable, most of all where that element is among its competing phases.", "r²SCAN can give a metal moments that are too large, or that the real one lacks, and can choose the wrong order."], "caution": "Some of these results are doubtful; see the notes after them.", "structure": {"cell": {"a": 8.691, "b": 8.779, "c": 8.831}, "sites": [["Sc", "8l", 0, 0.3291, 0.2952], ["Sc", "8m", 0.1756, 0, 0.2618], ["Sc", "8n", 0.1883, 0.2574, 0], ["Co", "2a", 0, 0, 0], ["Co", "2d", 0.5, 0, 0.5], ["Ni", "4e", 0.3478, 0, 0], ["Ni", "4h", 0, 0.126, 0.5]], "relaxed_in": "r²SCAN", "starting_structure": "a calculated one from the Alexandria database"}, "values": {"sites": {"Sc1": {"Vzz_1e21_V_per_m2": -1.57, "asymmetry": 0.79, "Vzz_axis": "at 22° to its shortest bond (to Ni)", "isotope": "45Sc", "quadrupole_coupling_size_MHz": 8.33, "highest_NQR_line_MHz": 1.67}, "Sc2": {"Vzz_1e21_V_per_m2": -2.17, "asymmetry": 0.97, "Vzz_axis": "towards a neighbouring Ni", "isotope": "45Sc", "quadrupole_coupling_size_MHz": 11.5, "highest_NQR_line_MHz": 2.22}, "Sc3": {"Vzz_1e21_V_per_m2": 2.63, "asymmetry": 0.78, "Vzz_axis": "along c", "isotope": "45Sc", "quadrupole_coupling_size_MHz": 14.0, "highest_NQR_line_MHz": 2.81}, "Co1": {"Vzz_1e21_V_per_m2": -1.46, "asymmetry": 0.16, "isotope": "59Co", "quadrupole_coupling_size_MHz": 14.8, "highest_NQR_line_MHz": 3.16}, "Co2": {"Vzz_1e21_V_per_m2": -4.58, "asymmetry": 0.08, "isotope": "59Co", "quadrupole_coupling_size_MHz": 46.5, "highest_NQR_line_MHz": 9.96}, "Ni1": {"Vzz_1e21_V_per_m2": 4.27, "asymmetry": 0.21, "isotope": "61Ni", "quadrupole_coupling_size_MHz": 16.7, "highest_NQR_line_MHz": 8.43}, "Ni2": {"Vzz_1e21_V_per_m2": -2.95, "asymmetry": 0.5, "isotope": "61Ni", "quadrupole_coupling_size_MHz": 11.6, "highest_NQR_line_MHz": 6.02}}}, "ground_state": {"method": "r²SCAN", "program": "our DFT code", "energy_above_hull_meV_per_atom": 38, "magnetic_order": "antiferromagnetic"}, "notes_on_the_results": {"notes": ["The gradient at Ni1 and Ni2 is less sure than the known error says. In our repeats of gradients over 0.3 × 10²¹ V/m² that passed our other checks, our DFT code's and VASP's sizes differed by over a quarter at 17 of 48 sites of Ni and 12 of 44 of Ir, against 4% of all others.", "At Co1, Co2, Ni1 and Ni2, a coarser mesh of k-points may change the gradient by up to a quarter, or by 0.04 × 10²¹ V/m² where it is small.", "Where the asymmetry is near 1, Vzz's sign and axis say little."]}, "run_times": {"this_property": ["Our DFT code, r²SCAN single point with electric field gradients, 2 runs (36 atoms, spin-polarised): 2.8 min (96 k-points) and 3.4 min (150 k-points) on 16 vCPUs (AMD EPYC)."]}}